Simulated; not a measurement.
{"formula": "Ba(ClO3)2", "space_group": "Fdd2", "property": "band gap under pressure", "method": {"name": "r²SCAN, from cells of slightly less and more volume with the shape and atoms relaxed, at 0 K", "program": "dft", "known_error": "In our tests of r²SCAN on nine mostly stiff crystals without moments, the gap's dE/d ln V was on average 1.0 eV from the measured one and its dE/dP 7 meV per GPa, though a soft crystal's error per GPa can be many times that."}, "notes": ["The remaining notes are on the crystal's structure and ground state.", "The gap in r²SCAN is typically 20 to 30% too narrow, by our tests."], "caution": "Some of these results are doubtful; see the notes after them.", "structure": {"cell": {"a": 11.821, "b": 13.448, "c": 7.692}, "sites": [["Ba", "8a", 0, 0, 0], ["Cl", "16b", 0.0504, 0.2304, 0.6898], ["O", "16b", 0.0224, 0.3575, 0.2329], ["O", "16b", 0.0331, 0.1922, 0.1303], ["O", "16b", 0.1194, 0.2032, 0.5374]], "relaxed_in": "r²SCAN", "starting_structure": "a calculated one from the Materials Project"}, "values": {"gap_slope_with_pressure_meV_per_GPa": -3.7, "gap_slope_with_log_volume_eV": 0.12, "least_direct_gap_slope_with_log_volume_eV": 0.43, "hydrostatic_bulk_modulus_GPa": 31.6}, "ground_state": {"method": "r²SCAN", "program": "dft", "energy_above_hull_meV_per_atom": 131, "band_gap_eV": 5.88, "magnetic_order": "none"}, "notes_on_the_results": {"notes": ["With 2% less and more volume (steps of 0.02 in ln V), and the shape and atoms relaxed, the pressure changes by +0.66 and −0.60 GPa, which is a bulk modulus of 31.6 GPa. Each 1% of volume changes a by 0.30%, b by 0.19% and c by 0.51%.", "The r²SCAN gap changes by −3 meV when squeezed and by +2 meV when stretched, so dE/d ln V is 0.12 eV and dE/dP is −3.7 meV per GPa.", "The least direct gap changes by −11 meV when squeezed and by +6 meV when stretched, so its dE/d ln V is 0.43 eV and its dE/dP is −13.6 meV per GPa. The two sides differ, so that slope is rough.", "A slope of under 1 eV in the volume is within the method's error, so even its sign is unsure."]}, "run_times": {"this_property": ["r²SCAN relaxation in a fixed cell, 6 runs (18 atoms, 189 k-points): from 17 s (2 steps) to 40 s (8 steps) on 16 vCPUs (AMD EPYC), summing to 2.9 min.", "r²SCAN single point with band energies, 3 runs (18 atoms, 32 k-points, bands at 19 k-points): 16 s each on 4 vCPUs (AMD EPYC), summing to 48 s.", "Together these used 49 vCPU-minutes."]}}